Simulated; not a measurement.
{"formula": "Gd2H4S", "space_group": "R-3m", "property": "relaxed structure and formation energy", "method": {"name": "r²SCAN", "program": "dft", "known_error": "On compounds other than oxides and halides in our tests, it missed measured formation enthalpies by 0.06 eV per atom and volumes by 1.6% on average. Its competing phases and elements may have used any of our builds. Put on one zero, their energies agreed within 0.13 meV per atom in nine of ten, but about one magnetic run in fifty ended in another state."}, "notes": ["A learned potential took the relaxation's first steps, and DFT finished it. No distortion of lower symmetry was looked for, except any that an order of spins or orbitals brings, so the crystal may be unstable against one.", "The hull is built from a list of measured and predicted phases of these elements, in the same method. Most of those were relaxed by a learned potential and then loosely by DFT, which in a few left the potential's cell as it was.", "The formation energy leaves out zero-point energy, which matters with so much hydrogen.", "A label such as H1 counts that element's sites, in the structure's order.", "Our list of phases has no other structure of this formula, so none was compared.", "The gap in r²SCAN is typically 20 to 30% too narrow, by our tests.", "r²SCAN can choose the wrong magnetic order, or give one to a crystal that really has none."], "caution": "Some of these results are doubtful; see the notes after them.", "structure": {"cell": {"a": 3.77, "c": 21.076}, "sites": [["Gd", "6c", 0, 0, 0.2442], ["H", "6c", 0, 0, 0.1371], ["H", "6c", 0, 0, 0.4324], ["S", "3a", 0, 0, 0]], "relaxed_in": "r²SCAN", "before_relaxation": {"source": "a calculated one, made by putting other elements into a structure from the Materials Project or the Crystallography Open Database and relaxing it with the learned potential PET-OMat", "space_group": "R-3m", "cell": {"a": 3.776, "c": 21.078}, "sites": [["Gd", "6c", 0, 0, 0.2446], ["H", "6c", 0, 0, 0.1366], ["H", "6c", 0, 0, 0.4326], ["S", "3a", 0, 0, 0]]}}, "values": {"formation_energy_eV_per_atom": -1.154, "energy_above_hull_meV_per_atom": 0, "cohesive_energy_eV_per_atom": 4.06, "band_gap_eV": 1.67, "gap_is_direct": false, "least_direct_gap_eV": 1.88, "density_g_per_cm3": 6.73, "volume_Å3_per_atom": 12.35, "magnetic_order": "antiferromagnetic", "kind_of_order_is_decided_in_this_method": true, "net_moment_μB_per_formula_unit": 0.0, "dimensions_of_bonding": 3, "is_polar": false, "nearest_neighbours_Å": {"Gd–H": 2.19, "Gd–S": 2.87}, "neighbours": {"Gd": "7 H (3 at 2.19, 1 at 2.26 and 3 at 2.40 Å) and 3 S at 2.87 Å", "H1": "4 Gd (1 at 2.26 and 3 at 2.40 Å)", "H2": "3 Gd at 2.19 Å", "S": "6 Gd at 2.87 Å"}, "shortest_distances_of_other_pairs_Å": {"Gd–Gd": 3.77}, "lowest_mixture_of_other_formulas": [{"formula": "GdH3", "space_group": "P-3c1", "share_of_atoms": 0.571, "formation_energy_eV_per_atom": -0.674, "structure_is_from": "the Materials Project"}, {"formula": "GdHS", "space_group": "P-6m2", "share_of_atoms": 0.429, "formation_energy_eV_per_atom": -1.741, "structure_is_by_analogy": true}], "energy_above_that_mixture_meV_per_atom": -23}, "notes_on_the_results": {"notes": ["Through its 7 H and 3 S, Gd shares faces with 6 Gd, edges with 6 Gd, and corners with 3 Gd.", "The formation energy is relative to ferromagnetic hcp Gd, H₂ molecules and orthorhombic S₈.", "The relaxed crystal is itself among the listed phases, one built by analogy with a form of Y₂H₄S.", "In rougher runs, whose k-points may differ, another magnetic order lies only 2.3 meV per Gd above the one that is given, and has a gap in r²SCAN that is about 0.5 eV narrower.", "The band gap is indirect, from Γ to a point near k = (0.12, 0.12, 0). The least direct gap lies at a point near k = (0.01, 0.01, 0). Here k is in the reciprocal axes of the conventional cell."]}, "run_times": {"relaxation_and_ground_state": ["r²SCAN single point, 11 runs (spin-polarised): from 5 s (7 atoms, 108 k-points) to 24 s (14 atoms, 98 k-points, light settings) on 4 vCPUs, summing to 2.0 min.", "r²SCAN single point (7 atoms, 512 k-points, spin-polarised): 3 s on 16 vCPUs (AMD EPYC).", "r²SCAN single point (7 atoms, 500 k-points, spin-polarised): 3 s on one H100 GPU.", "r²SCAN relaxation (7 atoms, 256 k-points, spin-polarised, 6 steps): 12 s on 4 vCPUs (Intel Xeon 6975P-C).", "r²SCAN single point with band energies, 2 runs (7 atoms, 500 k-points, spin-polarised): 3 s (bands at 95 k-points) and 4 s (bands at 18 k-points) on one H100 GPU.", "r²SCAN single point with band energies, 3 runs (7 atoms, 500 k-points, spin-polarised): from 14 s to 22 s (both of those: bands at 6 k-points) on 4 vCPUs (Intel Xeon), summing to 51 s.", "r²SCAN single point with band energies (7 atoms, 500 k-points, bands at 6 k-points, spin-polarised): 5 s on 16 vCPUs (AMD EPYC).", "Together these used 14 vCPU-minutes and 10 s of an H100."]}}